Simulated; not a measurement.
{"formula": "CsOH", "space_group": "Pnma", "property": "point defect", "of": {"defect": "Ca on Cs's site"}, "method": {"name": "r²SCAN supercell at one k-point, searched from several starting structures in PBEsol, relaxed in VASP, given its energies by single points in our DFT code, corrected for its size, and set against HSE06's band edges", "program": "VASP 6.6.1 for the supercells' structures, with our DFT code for their energies, our DFT code for the band edges and the permittivity, and pydefect 0.10.1 for the correction", "known_error": "Twenty donors' levels were 0.15 eV from measured ones on average, but the seven deeper than 0.1 eV were 0.4 off and the worst 1.4; formation energies were 0.5 eV off for Schottky and Frenkel pairs, nearly all in halides, and a like calculation of neutral oxygen vacancies was 0.8 eV off. All those tests but the oxygen vacancies' had VASP's energies for the supercells, and not our DFT code's. The cells weren't relaxed again in our DFT code, which would usually change the energies only slightly."}, "notes": ["Charges from +1 to −3 were calculated, in a supercell of 60 atoms whose images lie 9.8 Å apart. There, at one mean-value k-point, away from Γ, VASP relaxed 21 defect structures with PBEsol, and then, with r²SCAN, the best at each charge that the defect held. A relaxation stops, often at its first step in the second functional, once it is predicted to gain under 4 meV more in the first or 8 meV in the second, and that gain is counted. One that runs out of steps may have up to 50 meV left. The size correction (after Kumagai and Oba) uses a static permittivity of 10.5 to 12.3 by axis.", "This Ca has its usual valence at a charge of +1, so at −1 and −2 the last electrons may be trapped on the host's atoms beside it. Only the nearest neighbours are listed, so longer bonds may be left out. HSE06 often makes so wide a gap too narrow, by a few tenths of an eV or, in the widest, by over 2 eV, so levels may lie further from one edge or both than is given, and one just inside the true gap may be missed. The edges' error also passes into the formation energies of charged states, and of those with a shallow or localised carrier.", "The remaining notes are on the crystal's structure and ground state.", "The gap in r²SCAN is typically 20 to 30% too narrow, by our tests."], "caution": "Some of these results are doubtful; see the notes after them.", "structure": {"cell": {"a": 4.502, "b": 4.332, "c": 11.414}, "sites": [["Cs", "4c", 0.2466, 0.25, 0.1117], ["O", "4c", 0.222, 0.25, 0.844], ["H", "4c", 0.377, 0.25, 0.7849]], "relaxed_in": "r²SCAN", "starting_structure": "a calculated one from the Materials Cloud three-dimensional crystals database, as copied in the data set Massive Atomic Diversity"}, "values": {"host_band_gap_eV": 5.43, "stable_charges": null, "transition_levels": [{"charges": "+1/0", "above_valence_band_eV": null, "below_conduction_band_eV": null}], "formation_energy_with_fermi_level_at_valence_band_top_eV": {"+1": -1.96, "0": null}, "formation_energy_with_fermi_level_in_mid_gap_eV": 0.75, "growth_for_these_energies": {"favours_the_defect": "most", "chemical_potentials_from_elements_at_0_K_eV": {"Ca": -2.93, "Cs": 0.0}, "in_equilibrium_with": ["H₂ gas at 1000 K and 1 bar", "solid CaO from the Materials Project"]}}, "ground_state": {"method": "r²SCAN", "program": "our DFT code", "energy_above_hull_meV_per_atom": 0, "magnetic_order": "none"}, "notes_on_the_results": {"notes": ["Aligned by the mean electrostatic potential, HSE06's valence-band top lies 0.82 eV below r²SCAN's, and its conduction-band bottom 0.08 eV above r²SCAN's, whose gap is 4.52 eV with the supercell's settings. Unless it is said below, a deep level stays put while those edges move, so its depth changes by that edge's shift.", "The formation energies and levels are from single points in our DFT code with r²SCAN, at the same k-point, on the structures that VASP relaxed: the perfect cell's and the defect's at charges of +1, 0, −1, −2 and −3. The elements' energies are our DFT code's too, as the chemical potentials are. The structures, the spins, the orbitals that decide which states count and the trapped electron's binding are VASP's. So are r²SCAN's own gap and band edges above.", "The level (+1/0) isn't settled: at a charge of 0, the search for a trapped electron found only one that has at most a quarter of its orbital on any one atom, and whose depth this method can't give. Such a carrier can still be a small polaron that one atom shares with its neighbours. By r²SCAN or r²SCAN+rVV10, with the self-interaction taken out, most that we examined had over two thirds of their orbital on seven atoms. Whatever that state's energy, the charges +1 and −1 cross 4.96 eV above the valence-band top and 0.47 eV below the conduction-band bottom, so the donor level is at least that deep.", "At a charge of +1, it has 5 O at 2.26 to 2.49 Å, 7 H at 2.72 to 3.18 Å and 6 Cs at 3.98 to 4.01 Å, where Cs had 7 H at 2.98 to 3.78 Å, 7 O at 3.06 to 3.43 Å and 6 Cs at 3.88 to 4.05 Å (of which 2 O are now 3.66 to 3.72 Å away), and 5 O atoms have moved 0.7 to 0.8 Å towards the defect's site. At a charge of −1, it has 3 O at 2.27 to 2.31 Å, 3 H at 2.98 to 3.05 Å and 3 Cs at 3.70 to 3.78 Å, where Cs had 7 H at 2.98 to 3.78 Å, 7 O at 3.06 to 3.43 Å and 6 Cs at 3.88 to 4.05 Å (of which 3 Cs are now 4.33 to 4.64 Å away, 4 O are now 4.09 to 4.49 Å away and 4 H are now 3.19 to 3.56 Å away), and lies 0.8 Å off the site, and 5 H atoms have moved 0.7 to 0.8 Å off their sites. At a charge of −2, with one unpaired electron and 57% of the atoms' spin on three O, two Cs and one Ca, it has 3 O at 2.26 to 2.30 Å, 4 H at 2.52 to 3.17 Å and 4 Cs at 3.65 to 4.23 Å, where Cs had 7 H at 2.98 to 3.78 Å, 7 O at 3.06 to 3.43 Å and 6 Cs at 3.88 to 4.05 Å (of which 2 Cs are now 4.73 to 4.75 Å away, 4 O are now 4.06 to 4.62 Å away and 3 H are now 3.30 to 3.68 Å away), and lies 0.9 Å off the site, and 2 H atoms have moved 1.4 Å towards the defect's site.", "These further numbers aren't settled. A state at a charge of 0 isn't counted, since a carrier might trap itself more deeply. If it is counted, then by r²SCAN's own states, at +1, 0, −1, −2 and −3, (+1/0) lies 0.66 eV below the conduction-band bottom, and (0/−1) lies 0.27 eV below the conduction-band bottom. At a charge of 0 the search for a trapped electron found one that is bound by 1.24 eV, but only 23% of it lies on its leading atom. The distortion that traps the electron costs 1.06 eV, so that its light would peak at 3.13 eV.", "Whether a charge more negative than 0 is stable isn't known, since that turns on an energy that this method can't give.", "These numbers aren't settled, and are only for information. The charges that came out stable are +1, −1 and −2. With the Fermi level at the valence-band top, the formation energy came out at 3.40 eV or less at a charge of 0, 7.96 eV at −1, 13.30 eV at −2 and 20.16 eV at −3. A bound isn't a run's energy, but that of the next charge with a weakly bound carrier added. Counted from the valence-band top, the runs put the level (+1/−1) at 4.96 eV and the level (−1/−2) at 5.34 eV.", "H₂ and O₂ are taken as no richer than at 1000 K and 1 bar, and all else is at 0 K. With the Fermi level less than 1.96 eV above the valence-band top its energy is below zero, so it would form until it had pushed the Fermi level back."]}, "run_times": {"this_property": ["Our DFT code, r²SCAN single point (12 atoms, 48 k-points): 8 s on 4 vCPUs (Intel Xeon).", "Our DFT code, HSE06 single point with band energies (12 atoms, 24 k-points, bands at 1 k-point): 27 s on 16 vCPUs (AMD EPYC).", "Our DFT code, r²SCAN single point with band energies (12 atoms, 96 k-points, bands at 4 k-points): 14 s on 4 vCPUs (Intel Xeon).", "Our DFT code, r²SCAN DFPT Γ-point phonons, permittivity and Born charges with their ground state (12 atoms, 48 k-points, further k-points of its own for the field's response): 19 s on 16 vCPUs (AMD EPYC).", "pydefect, finite-size charge corrections, 26 runs: 2 to 4 s each on 4 vCPUs, summing to 62 s.", "Our DFT code, r²SCAN single point, 6 runs (60 atoms, 1 k-point): from 17 s to 2.3 min (spin-polarised, charged cell) on 4 vCPUs (Intel Xeon), summing to 5.5 min.", "Its runs, timed or not, include those on the perfect crystal, and any on an element, but not those behind its hull of competing phases."]}}